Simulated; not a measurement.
{"film": "amorphous In–Zn oxide (In:Zn = 2:1)", "defect": "an oxygen vacancy", "method": "Plane-wave PAW DFT in VASP 6.6.1, with the potentials In_d, Ga_d_GW, Zn, O and H, at 450 eV, in a periodic amorphous cell of about 72 metal atoms, made self-consistent at the one k-point (¼, ¼, ¼). Each run begins with a rough one in PBEsol, which in a charged cell gives a BRMIX warning, as it starts from neutral atoms. Every run is a single point at a structure that r²SCAN relaxed in our DFT code, in a cell that a learned potential had quenched. A defect's structure is a minimum from a search about one site. It needn't be the lowest there, nor its charge the stable one. The cell has one defect for about 100 O, and a uniform background cancels any charge. Its O are matched to the perfect film's by the least movement, which also names any vacant site, and a distance from the defect is from the nearest of that site and its H. r²SCAN and LAK are meta-GGAs, and HSE06 is a screened hybrid. A shift is a core electron's binding energy, as XPS sees it, less its element's mean in the perfect cell. An initial-state shift has no hole, and is that of the depth of r²SCAN's 1s level, for the metals too. A shift with the hole comes from the cost in total energy of taking an electron from one atom's O 1s, In 3d, Ga 2p or Zn 2p shell and out of the cell, while the valence electrons relax, without spin, and the atoms and the other core electrons are held. That cost less the 1s level's depth is set against its mean over eight O, or two atoms of that metal, drawn at random from the perfect cell, and the difference is added to the initial-state shift. A defect's cell is aligned with the perfect one on the levels of the half of the atoms that lie furthest from the defect. The atoms described are any hydroxyl's O, the nearest metal to any H on metal and, where electrons are trapped, the nearby metal or pair of metals whose spheres gain most s electrons in r²SCAN. Beside an H, those must also match the metals that hold the electrons in our DFT code. If that leaves no O or no metal, the most changed one is added, which is that within 4 Å whose 1s level the defect moves most, up or down. In, Ga and Zn count as bonded to O within 2.65, 2.35 and 2.5 Å, and to H within 2.45, 2.2 and 2.25, and H to O within 1.3.", "film's_making": "The film is modelled by 8 cubic, periodic and stoichiometric cells of 168 atoms, with no surface and no hydrogen of their own. A learned potential cooled each from a melt, at 30 K/ps from 1,900 to 700 K, at no pressure. Most compositions were cooled more slowly, but those like this one then tend to crystallise. r²SCAN relaxed the cells to zero pressure, though a cube keeps a shear stress of about 1 GPa, and aged them: it put a vacancy (neutral, and +2) or a proton at each O, or a hydride beside each metal atom, relaxed, undid that and relaxed again, and kept any form that was over 0.04 eV lower with no O–O or metal–metal bond. A wider search can still find lower ones. A sputtered or ALD film isn't made so, and its structure may differ.", "known_errors": "An initial-state shift can have the wrong sign beside a defect: in our first 450 or so defects, r²SCAN's hole added 0.4 to 1.0 eV at a hydroxyl, and took 0.3 to 1.0 eV from a metal with trapped electrons, 0.2 ± 0.1 from a hydride's metal and 0.1 ± 0.2 from an O beside a vacancy. Beside a charged defect that was alone, with no free carriers, the shifts would be roughly 0.2 eV higher for each positive charge and lower for each negative one, which can be 100% of them, and that isn't added. The few drawn atoms leave the zero of the shifts with a hole unsure by about 0.04 eV, or 8% of a shift of 0.5 eV. In five defects' cells, a cutoff of 600 eV or four k-points moved r²SCAN's shifts by at most 0.01 eV, or 2% of their mean size. Between gases, such shifts were within about 5% of those of PySCF with all electrons, though each metal had only two or three gases. No larger cell was tried, and no second code has repeated a film.", "lab_check": "Against hydroxyls' measured O 1s shifts in eight crystalline hydroxides and oxyhydroxides, r²SCAN's were 14% (0.16 eV) off on average, mostly too small, which passes our bar of 25%. LAK's and HSE06's were 12% off. In amorphous InGaZnO₄, ZnGa₂O₄ and ZnAl₂O₄, seven separations of O 1s from a metal's line, less the same in that metal's own oxide, were 92% (0.23 eV) off in r²SCAN, which misses that bar, though the sources themselves scatter by 0.1 to 0.3 eV. The shifts of metal–metal bonds in GaSe and InSe had the right sign and were 33% too small, but are too few for a test. No shift at a vacancy or a hydride was checked.", "series": "XPS shifts: oxygen vacancies in amorphous In–Zn oxide (In:Zn = 2:1)", "cell": {"name": "cell 7, site 121", "atoms_with_no_defect": "In48 Zn24 O96", "side_Å": 13.01, "film's_density_g/cm³": 6.48}, "charge": "0", "metals_about_the_vacant_site_in_the_perfect_film": "In2Zn", "atoms_within_4_Å_of_the_defect_or_described_below,_by_their_numbers_in_this_cell,_xyz_in_Å": "the vacant site: 0.00 0.00 0.00; In 34: 1.22 0.94 0.17; In 33: -1.72 0.81 0.15; O 113: 1.81 -1.02 0.12; Zn 56: 0.51 -1.70 -1.10; O 85: -0.51 -0.81 -2.67; O 109: -1.15 -2.59 -0.59; O 123: 1.73 1.41 -1.90; O 94: -1.24 1.78 2.22; O 152: 1.87 0.96 2.48; O 114: 1.55 3.05 0.55; O 138: -3.18 0.15 -1.37; O 151: -3.22 -0.04 1.42; Zn 54: 2.36 -2.25 1.44; In 25: 0.31 1.06 -3.42; In 19: -2.55 -1.84 -1.95; O 166: -2.46 2.86 0.08; In 18: -0.62 3.55 1.28; O 81: -1.60 2.14 -2.91; Zn 55: -2.42 -0.78 3.08", "about_this_form": ["In r²SCAN this form's highest filled level lies 0.3 to 0.7 eV under the conduction edge. ", "The film doesn't go back once this defect is undone, so its changes include a lasting rearrangement."], "atoms": [{"line": "O 1s of atom 166", "is": "the most changed O within 4 Å", "neighbours_(and_how_many_O_each_metal_has)": "In at 2.17 Å (5 O), In at 2.18 Å (4 O), In at 2.26 Å (6 O), In at 2.30 Å (6 O)", "from_the_defect_Å": 3.77, "in_the_perfect_film": "In at 2.14 Å (5 O), In at 2.16 Å (5 O), In at 2.30 Å (6 O), In at 2.33 Å (6 O)", "moved_from_there_Å": 0.08, "initial-state_shift_in_r²SCAN_eV": -0.08, "of_which_the_change_from_the_perfect_film_eV": -0.2, "shift_with_the_hole_eV": {"r²SCAN": -0.24, "LAK": -0.26, "HSE06": -0.27}}, {"line": "In 3d of atom 33", "is": "a metal with a share of the trapped electrons", "neighbours": "O at 2.14, 2.18, 2.21 and 2.33 Å; nearest metal In at 2.94 Å", "from_the_defect_Å": 1.91, "in_the_perfect_film": "O at 2.05, 2.11, 2.14, 2.15 and 2.23 Å; nearest metal Zn at 3.13 Å", "moved_from_there_Å": 0.16, "s_electrons_gained_in_r²SCAN": 0.14, "initial-state_shift_in_r²SCAN_eV": 0.15, "of_which_the_change_from_the_perfect_film_eV": 0.1, "shift_with_the_hole_eV": {"r²SCAN": -0.47, "LAK": -0.49, "HSE06": -0.51}}, {"line": "In 3d of atom 34", "is": "a metal with a share of the trapped electrons", "neighbours": "O at 2.05, 2.17, 2.19 and 2.40 Å; nearest metal In at 2.94 Å", "from_the_defect_Å": 1.55, "in_the_perfect_film": "O at 2.08, 2.08, 2.17, 2.18 and 2.29 Å; nearest metal In at 3.17 Å", "moved_from_there_Å": 0.68, "s_electrons_gained_in_r²SCAN": 0.09, "initial-state_shift_in_r²SCAN_eV": 0.23, "of_which_the_change_from_the_perfect_film_eV": 0.29, "shift_with_the_hole_eV": {"r²SCAN": -0.28, "LAK": -0.34, "HSE06": -0.3}}], "other_atoms_within_4_Å": {"columns": "the atom (and its neighbours), its distance from the defect in Å, its initial-state shift in r²SCAN, and the change in that from the perfect film, in eV", "rows": ["O 113 (InZn2) 2.08 -0.29 -0.03", "Zn 56 (4 O) 2.08 -0.04 -0.10", "O 85 (In3Zn) 2.84 -0.16 -0.02", "O 109 (In2Zn2) 2.90 -0.07 0.12", "O 123 (In3) 2.93 -0.34 0.06", "O 94 (In3Zn) 3.10 -0.04 -0.19", "O 152 (In4) 3.25 -0.37 -0.12", "O 114 (In4) 3.46 0.38 -0.10", "O 138 (In4) 3.46 0.25 -0.09", "O 151 (In2Zn2) 3.52 -0.17 -0.10", "Zn 54 (4 O) 3.56 -0.06 -0.17", "In 25 (6 O) 3.60 0.19 -0.10", "In 19 (6 O) 3.70 0.26 0.03", "In 18 (6 O) 3.82 0.40 -0.07", "O 81 (In4) 3.95 0.42 0.02", "Zn 55 (4 O) 3.99 0.10 0.02"]}, "initial-state_shifts_in_r²SCAN_of_the_cell's_95_O": {"mean_change_from_the_perfect_film_of_the_11_within_4_Å_eV": -0.06, "greatest_eV": {"here": 0.82, "at_the_same_sites_in_the_perfect_film": 0.89}, "number_over_+0.8_eV": {"here": 1, "at_the_same_sites_in_the_perfect_film": 1}}, "mean_seconds_for_one_hole_on_16_vCPUs,_with_the_last_two_starting_from_r²SCAN's_orbitals": {"the start in PBEsol": 246, "r²SCAN": 613, "LAK": 665, "HSE06": 2512}, "run_times": ["r²SCAN ground state, with core levels and field gradients, in VASP, 2 runs (167 to 168 atoms): 621 to 639 s each on 16 vCPUs (AMD EPYC, Intel Xeon).", "single points with a core hole in r²SCAN, then LAK, then HSE06, in VASP, 3 runs (167 atoms): 3,369 to 4,608 s each on 16 vCPUs (AMD EPYC).", "LAK ground state, with core levels and field gradients, in VASP (167 atoms): 875 s on 16 vCPUs (AMD EPYC).", "HSE06 ground state, with core levels and field gradients, in VASP (167 atoms): 3,174 s on 16 vCPUs (AMD EPYC)."]}